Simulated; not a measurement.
{"material": "amorphous SiO₂/largely crystalline HfO₂ with an oxide layer of 75% Ti and 25% Pm", "family": "dipole layers between amorphous silica and largely crystalline hafnia", "design": {"dopant": "Ti", "codopant": "Pm", "share": 25}, "added_cations_1e14_per_cm2": {"Pm": 1.81, "Ti": 5.44}, "method": "Learned potentials made this structure. NEP89 quenched the two films, and PET-MAD relaxed them, and then, with every mass set to 25 u, melted the middle of the stack at 5000 K, held it at 3200 K for 4.5 ps, cooled it to 1400 K in 9 ps and then to 100 K, and relaxed it. r²SCAN in our DFT code at 500 eV (PAW, Γ point, dipole correction) then relaxed it for up to 12 steps, towards 0.12 eV/Å. Atoms tagged 0 stayed where the potentials put them, and those tagged 2 moved as one body. The undoped stacks' and crystalline oxides' values were calculated beforehand in our DFT code, with the same PAW files. A threshold shift is the vacuum step of a blank, which is the same stack with a layer of HfO₂, less this stack's. The learned potential is poor for open 4f shells, so it melted La in place of Pm, and only the DFT relaxation tells the two apart. There Pm is trivalent, with its 4f electrons held in the core, so their levels are left out of the gap.", "check_against_measurements": "This method missed its check: for six elements, differences between mean shifts were 0.32 V off, where 0.25 was allowed and predicting no change gives 0.44. That supports a large change's direction, and not its size. The other quantities are unchecked. No measured shift was compared for Pm. Measured with Ti alone, in other stacks: about +0.25 V for 1 nm of its oxide (Maeng et al., Applied Physics Letters 96, 082905, 2010).", "limits": "There is no silicon channel, gate metal or fixed charge, and the layer was put at the interface by hand. The potentials have no explicit long-range electrostatics. PET-MAD's energies favour large dipoles more than r²SCAN's do, so it probably exaggerates differences between layers. The slab's free faces can set its gap. The melt's height is fixed by an assumed volume for each oxide, which the added thickness mostly repeats.", "note": "This is one small glass. Its step scatters from glass to glass by 0.6 to 1.2 V, depending on the layer, so only the mean of many is a prediction. A state's shares are as our DFT code divides it among the atoms, and another division would give other shares.", "caution": "Some of these results are doubtful; see the notes after them.", "zero_of_the_shifts": "The blank only adds HfO₂ to HfO₂, which should shift nothing, yet its vacuum step lies 0.26 ± 0.05 V from that of the stack with no layer, for an unknown cause. So the zero of these shifts is unsure by about that much, and those from the blank were mostly more negative than the measured ones. This layer's mean shift is negative from the blank and positive from the stack with no layer, so the calculation doesn't show which way it moves a threshold.", "threshold_shift_of_all_cells_V": {"mean": -0.133, "standard_error": 0.073, "cells": 127, "mean_from_the_stack_with_no_layer": 0.135}, "r2SCAN": {"vacuum_step_hafnia_less_silica_eV": -2.231, "slab_gap_eV": 3.169, "highest_filled_state_shares": {"O": 0.95, "Si": 0.03, "Hf": 0.0, "Pm": 0.01, "Ti": 0.0}, "lowest_empty_state_shares": {"O": 0.2, "Si": 0.0, "Hf": 0.03, "Pm": 0.0, "Ti": 0.77}, "threshold_shift_V": 0.571, "largest_force_left_eV_per_angstrom": 0.114, "dopants": {"Pm": {"effective_coordination_number": 4.12, "oxygen_bond_angstrom": 2.292, "share_of_its_oxygens_on_Si": 0.44, "share_of_its_oxygens_on_Hf": 0.33}, "Ti": {"effective_coordination_number": 3.99, "oxygen_bond_angstrom": 1.843, "share_of_its_oxygens_on_Si": 0.3, "share_of_its_oxygens_on_Hf": 0.52}}, "Si_O_Si_bridges": 43, "oxygens_on_one_Si": 10, "O_O_bonds": 0}, "structure_from_the_learned_potentials": {"cell_angstrom": [10.5, 10.5, 29.0], "elements": "O O O O O O Si O O O O Si O Si O O O O O O Si Si O O O Si O O Si Si O O Si O O O Si Si O O O Si O Si O Si O O O O O Si Si Si O O Si Si O Si O Si O Si O O O Si O O O Si O Hf Hf O O Hf O Hf Hf O O Hf O O Hf O O O O O Hf Hf Hf O O O O O O Hf O Hf O O O Hf O Hf O Hf Hf Hf O O Hf O O O O O O Hf O O O O O O O O Hf O O O Hf Hf O O Hf Hf O O O Pm O O O O O Ti O Ti O O O Pm Ti Ti O O Ti O O Ti O", "tags": "01110010100100101010101110010100001011001011010001100111001001001101110112221122112222222111111122212222122211122111112121111222112112212122211111111111111111111111111", "positions_angstrom": [[5.513, 0.102, 5.587], [9.693, 0.609, 9.9], [1.665, 2.786, 11.409], [6.606, 7.069, 10.191], [1.048, 9.253, 6.35], [4.401, 6.578, 8.475], [4.311, 3.483, 9.694], [0.268, 1.223, 5.546], [8.456, 0.55, 12.304], [9.171, 1.807, 7.532], [7.974, 6.078, 5.418], [8.013, 2.037, 12.788], [6.774, 4.021, 6.396], [9.333, 6.546, 8.159], [4.843, 0.494, 12.413], [2.059, 8.61, 8.664], [8.535, 8.876, 10.83], [5.366, 3.629, 8.478], [9.204, 6.61, 9.765], [2.837, 3.448, 9.037], [5.31, 7.574, 9.375], [8.251, 4.642, 6.196], [8.975, 7.218, 16.603], [8.137, 6.612, 12.244], [9.148, 3.198, 12.915], [6.03, 10.327, 8.601], [4.247, 4.987, 6.433], [6.317, 0.241, 10.137], [10.263, 1.562, 8.684], [2.676, 8.64, 10.18], [8.074, 7.434, 7.605], [4.642, 2.486, 6.179], [9.298, 1.867, 5.912], [9.106, 3.44, 5.474], [0.189, 9.866, 12.111], [2.879, 0.58, 6.086], [5.624, 1.269, 11.223], [1.456, 6.142, 11.488], [4.71, 0.629, 8.06], [7.489, 8.835, 5.491], [3.755, 3.451, 13.328], [4.408, 0.924, 6.47], [2.589, 5.581, 12.484], [3.516, 10.042, 12.547], [7.22, 0.104, 7.547], [4.017, 4.767, 12.453], [5.75, 8.758, 8.364], [9.016, 5.047, 7.586], [2.831, 7.26, 6.53], [2.405, 0.021, 13.664], [2.764, 9.999, 11.076], [1.318, 0.357, 6.466], [1.547, 7.996, 7.257], [1.502, 3.554, 10.013], [4.436, 4.596, 10.873], [1.234, 5.144, 10.247], [7.268, 7.373, 6.171], [4.265, 6.544, 6.853], [6.724, 2.305, 11.826], [5.257, 3.793, 6.865], [1.049, 0.831, 8.003], [9.407, 6.746, 13.277], [5.643, 7.14, 6.211], [7.098, 10.354, 5.936], [4.523, 2.075, 10.419], [4.217, 8.164, 10.371], [0.276, 7.023, 7.539], [9.381, 10.216, 11.231], [5.117, 5.802, 13.082], [0.21, 2.999, 9.226], [8.124, 0.929, 5.274], [8.113, 7.307, 10.76], [3.373, 10.04, 17.757], [0.309, 1.855, 23.296], [0.31, 7.11, 23.294], [5.562, 3.008, 23.717], [8.963, 9.869, 20.016], [5.658, 3.5, 18.278], [9.063, 8.26, 23.718], [9.06, 9.695, 22.19], [0.326, 0.754, 19.513], [9.059, 1.875, 19.786], [2.054, 8.258, 23.72], [7.309, 7.111, 23.299], [7.309, 0.606, 21.709], [3.808, 0.606, 21.707], [2.059, 4.444, 22.197], [5.56, 8.259, 23.726], [9.06, 5.817, 23.667], [7.25, 2.22, 17.977], [5.5, 2.213, 19.881], [2.044, 7.204, 19.994], [3.546, 5.783, 19.643], [2.068, 8.588, 18.502], [7.321, 0.707, 19.478], [0.628, 7.156, 17.886], [7.313, 3.332, 21.902], [3.809, 5.857, 21.712], [0.312, 5.849, 21.714], [5.217, 0.256, 15.48], [0.311, 3.323, 21.905], [3.809, 7.108, 23.298], [5.556, 0.568, 23.664], [2.058, 9.693, 22.189], [6.413, 7.785, 15.111], [0.309, 8.573, 21.896], [2.062, 5.816, 23.668], [5.561, 4.448, 22.193], [10.119, 0.146, 14.81], [3.973, 0.815, 19.541], [1.828, 5.134, 16.186], [5.559, 9.696, 22.194], [9.063, 4.446, 22.196], [7.491, 5.991, 19.639], [5.548, 5.019, 19.875], [9.066, 4.633, 20.043], [1.796, 3.154, 17.65], [7.032, 7.385, 18.308], [2.057, 3.005, 23.725], [3.733, 6.942, 15.222], [3.81, 3.331, 21.908], [9.19, 7.165, 19.754], [2.19, 1.909, 19.275], [7.058, 6.369, 16.423], [1.985, 4.659, 20.13], [9.058, 0.565, 23.662], [3.81, 8.579, 21.909], [0.309, 0.599, 21.71], [9.353, 3.381, 16.173], [0.27, 4.505, 18.149], [7.308, 5.858, 21.714], [7.496, 4.757, 18.014], [9.043, 8.548, 18.266], [9.06, 3.007, 23.722], [5.558, 5.817, 23.667], [9.35, 8.266, 13.838], [7.31, 1.862, 23.292], [0.35, 5.917, 19.604], [7.308, 8.58, 21.908], [2.058, 0.563, 23.661], [3.808, 1.858, 23.293], [9.073, 3.257, 18.252], [2.137, 9.94, 20.058], [3.499, 7.022, 17.97], [0.146, 1.943, 17.872], [7.509, 10.318, 15.329], [5.312, 5.206, 16.775], [9.68, 5.678, 14.532], [0.158, 6.392, 12.36], [4.16, 8.636, 13.054], [7.251, 4.928, 15.062], [0.389, 9.43, 13.927], [7.589, 1.997, 14.38], [8.587, 3.848, 14.693], [4.53, 1.842, 17.659], [2.438, 2.079, 16.035], [1.76, 7.61, 10.968], [1.776, 2.416, 13.557], [3.557, 5.794, 16.573], [0.314, 6.519, 16.032], [0.324, 9.664, 18.196], [5.589, 10.08, 19.971], [3.818, 0.76, 16.382], [3.529, 4.288, 18.17], [1.002, 7.874, 15.24], [4.961, 7.344, 13.996], [7.823, 10.066, 17.689]]}, "structure_after_r2SCAN": {"cell_angstrom": [10.5, 10.5, 29.0], "elements": "O O O O O O Si O O O O Si O Si O O O O O O Si Si O O O Si O O Si Si O O Si O O O Si Si O O O Si O Si O Si O O O O O Si Si Si O O Si Si O Si O Si O Si O O O Si O O O Si O Hf Hf O O Hf O Hf Hf O O Hf O O Hf O O O O O Hf Hf Hf O O O O O O Hf O Hf O O O Hf O Hf O Hf Hf Hf O O Hf O O O O O O Hf O O O O O O O O Hf O O O Hf Hf O O Hf Hf O O O Pm O O O O O Ti O Ti O O O Pm Ti Ti O O Ti O O Ti O", "tags": "01110010100100101010101110010100001011001011010001100111001001001101110112221122112222222111111122212222122211122111112121111222112112212122211111111111111111111111111", "positions_angstrom": [[5.513, 0.102, 5.587], [9.731, 0.549, 9.91], [1.672, 2.982, 11.421], [6.531, 7.062, 10.158], [1.048, 9.253, 6.35], [4.401, 6.578, 8.475], [4.308, 3.495, 9.681], [0.268, 1.223, 5.546], [8.346, 0.532, 12.213], [9.171, 1.807, 7.532], [7.974, 6.078, 5.418], [7.909, 2.02, 12.641], [6.774, 4.021, 6.396], [9.333, 6.546, 8.159], [4.915, 0.443, 12.322], [2.059, 8.61, 8.664], [8.469, 8.803, 10.863], [5.366, 3.629, 8.478], [9.202, 6.608, 9.749], [2.837, 3.448, 9.037], [5.241, 7.613, 9.377], [8.251, 4.642, 6.196], [8.648, 7.03, 16.428], [8.052, 6.29, 12.031], [9.017, 3.181, 12.836], [6.03, 10.327, 8.601], [4.247, 4.987, 6.433], [6.342, 0.254, 10.109], [10.263, 1.562, 8.684], [2.611, 8.738, 10.206], [8.074, 7.434, 7.605], [4.642, 2.486, 6.179], [9.298, 1.867, 5.912], [9.106, 3.44, 5.474], [0.008, 9.752, 12.272], [2.879, 0.58, 6.086], [5.609, 1.288, 11.135], [1.414, 6.186, 11.366], [4.71, 0.629, 8.06], [7.489, 8.835, 5.491], [3.998, 3.82, 13.414], [4.408, 0.924, 6.47], [2.56, 5.596, 12.344], [3.38, 10.385, 12.524], [7.22, 0.104, 7.547], [4.105, 5.013, 12.345], [5.75, 8.758, 8.364], [9.016, 5.047, 7.586], [2.831, 7.26, 6.53], [2.578, 0.779, 13.621], [2.644, 10.144, 11.056], [1.318, 0.357, 6.466], [1.547, 7.996, 7.257], [1.494, 3.621, 9.973], [4.506, 4.644, 10.814], [1.247, 5.242, 10.076], [7.268, 7.373, 6.171], [4.265, 6.544, 6.853], [6.694, 2.377, 11.639], [5.257, 3.793, 6.865], [1.049, 0.831, 8.003], [9.263, 6.413, 13.088], [5.643, 7.14, 6.211], [7.098, 10.354, 5.936], [4.445, 2.074, 10.41], [4.158, 8.249, 10.38], [0.276, 7.023, 7.539], [9.323, 10.16, 11.226], [5.044, 6.276, 12.794], [0.198, 2.991, 9.249], [8.124, 0.929, 5.274], [8.041, 7.236, 10.695], [2.891, 10.022, 17.401], [-0.078, 1.785, 23.04], [-0.077, 7.04, 23.038], [5.175, 2.938, 23.462], [8.58, 9.785, 19.78], [5.264, 3.417, 18.013], [8.676, 8.19, 23.463], [8.673, 9.625, 21.934], [-0.062, 0.676, 19.278], [8.644, 1.79, 19.562], [1.667, 8.188, 23.464], [6.922, 7.041, 23.043], [6.922, 0.536, 21.454], [3.422, 0.536, 21.451], [1.672, 4.374, 21.941], [5.173, 8.189, 23.471], [8.673, 5.747, 23.412], [6.858, 2.12, 17.695], [5.12, 2.131, 19.608], [1.684, 7.144, 19.757], [3.173, 5.732, 19.396], [1.706, 8.536, 18.238], [6.913, 0.636, 19.243], [0.295, 7.093, 17.684], [6.926, 3.262, 21.647], [3.422, 5.787, 21.456], [-0.074, 5.778, 21.459], [4.803, 0.275, 15.299], [-0.076, 3.253, 21.649], [3.422, 7.038, 23.043], [5.17, 0.498, 23.408], [1.671, 9.623, 21.933], [6.115, 7.984, 15.032], [-0.078, 8.502, 21.64], [1.675, 5.745, 23.413], [5.174, 4.378, 21.937], [9.353, -0.33, 15.012], [3.574, 0.747, 19.234], [1.533, 5.068, 15.947], [5.172, 9.626, 21.939], [8.676, 4.376, 21.94], [7.101, 5.92, 19.382], [5.168, 4.95, 19.639], [8.698, 4.572, 19.806], [1.418, 3.158, 17.528], [6.654, 7.334, 18.077], [1.67, 2.935, 23.469], [3.48, 6.881, 14.997], [3.423, 3.261, 21.652], [8.81, 7.1, 19.5], [1.808, 1.848, 19.113], [6.699, 6.384, 16.165], [1.595, 4.582, 19.841], [8.671, 0.495, 23.407], [3.423, 8.509, 21.654], [-0.078, 0.529, 21.455], [8.923, 3.273, 16.037], [-0.15, 4.521, 17.847], [6.921, 5.788, 21.459], [7.112, 4.679, 17.792], [8.65, 8.487, 18.032], [8.673, 2.937, 23.466], [5.171, 5.747, 23.411], [8.978, 7.896, 13.682], [6.923, 1.792, 23.036], [-0.031, 5.878, 19.366], [6.922, 8.51, 21.652], [1.671, 0.493, 23.405], [3.421, 1.788, 23.037], [8.668, 3.198, 18.062], [1.784, 9.864, 19.792], [3.164, 6.972, 17.726], [-0.216, 1.922, 17.712], [7.036, 10.488, 15.32], [5.005, 5.13, 16.523], [9.542, 5.432, 14.389], [0.121, 6.225, 12.292], [3.635, 8.918, 13.183], [7.009, 5.024, 14.776], [-0.242, 9.118, 14.011], [7.324, 2.001, 14.184], [8.267, 3.785, 14.533], [4.074, 1.798, 17.393], [2.007, 2.221, 15.868], [1.673, 7.712, 10.999], [1.941, 3.025, 13.563], [3.274, 5.731, 16.332], [-0.006, 6.363, 15.914], [-0.062, 9.586, 17.974], [5.173, 9.998, 19.718], [3.322, 0.763, 16.019], [3.197, 4.257, 17.933], [0.687, 7.774, 15.144], [4.66, 7.639, 13.895], [7.389, 9.989, 17.525]]}, "notes_on_the_results": {"known_limit": "Where our DFT code holds a lanthanide's 4f shell in the core, it uses pslibrary's PAW files with an added f projector. That projector was set by agreement with VASP, so a repeat in VASP isn't wholly independent. "}, "run_times": ["melt and quench of 2 cells with the learned potential PET-MAD, 64 runs (167 atoms): 2,032 to 8,424 s each on 4 vCPUs (AMD EPYC, Intel Xeon).", "r²SCAN relaxation in our DFT code, 128 runs (167 atoms): 123 to 1,285 s each on 16 vCPUs (AMD EPYC, Intel Xeon).", "HSE06 single point in our DFT code, 4 runs (167 atoms): 502 to 1,219 s each on 16 vCPUs (AMD EPYC, Intel Xeon)."]}